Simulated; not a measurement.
{"formula": "BaO3", "space_group": "Aea2", "property": "quasiparticle band gap", "method": {"name": "G₀W₀ from r²SCAN, without phonons or spin–orbit coupling, but for the values that name the coupling", "program": "dft", "known_error": "In our tests on 25 oxides such as SnO₂, CaO and LaAlO₃, G₀W₀ from r²SCAN missed 12 measured band gaps by 0.4 eV on average, either way, and lay 0.3 above 13 edges of absorption."}, "notes": ["For the gap with spin–orbit coupling, each band edge is moved as the coupling moves it in r²SCAN.", "Excitons absorb light below this gap: by some tens of meV in a covalent semiconductor, by up to several tenths of an eV in an oxide, and by 1 to 4 eV where molecular ions or separate groups, such as NO₂⁻ or VO₄³⁻, hold them.", "The DFT code gives the quasiparticle levels, and our own scripts extrapolate them in plane waves and k-points and interpolate them onto a denser mesh of k-points.", "Coordinates of k are in the reciprocal axes of the conventional cell."], "values": {"band_gap_eV": 5.63, "gap_type": "direct", "valence_top_at": "zone-boundary point k = (0, 1, 0)", "conduction_bottom_at": "zone-boundary point k = (0, 1, 0)", "least_direct_gap_eV": 5.63, "numerical_error_eV": 0.09, "quasiparticle_weight_at_valence_top": 0.77, "quasiparticle_weight_at_conduction_bottom": 0.82, "gap_between_the_same_states_in_r²SCAN_eV": 2.99, "gap_between_the_same_states_with_bare_exchange_eV": 13.9, "band_gap_with_spin_orbit_eV": 5.63, "least_direct_gap_with_spin_orbit_eV": 5.63}, "structure": {"cell": {"a": 5.863, "b": 7.225, "c": 6.33}, "sites": [["Ba", "4a", 0, 0, 0], ["O", "4a", 0, 0, 0.4721], ["O", "8b", 0.093, 0.1436, 0.6061]], "relaxed_in": "r²SCAN", "starting_structure": "a calculated one from the Open Quantum Materials Database"}, "ground_state": {"method": "r²SCAN", "program": "dft", "energy_above_hull_meV_per_atom": 103, "band_gap_eV": 2.99, "magnetic_order": "none"}, "notes_on_the_results": {"notes": ["On 64 k-points, with the screening and the empty bands cut off at 100 eV, G₀W₀'s gap is an unconverged 5.20 eV. Extrapolating the mesh, from 32 and 64 points, changes that by 0.00 eV. Extrapolating the basis, by runs with harder PAW files and cutoffs of up to 260 eV on a coarser mesh, and by a remainder that is fitted to higher cutoffs in small cells, changes it by +0.43 eV. The numerical error is about ±0.09 eV, mostly from the basis.", "Spin–orbit coupling changes r²SCAN's gap by under 0.02 eV."]}, "run_times": {"this_property": ["G₀W₀@r²SCAN quasiparticle energies with their ground state, 6 runs (8 atoms): from 9 s (4 k-points, 332 bands, 100 eV screening cutoff) to 60 s (64 k-points, 332 bands, 100 eV screening cutoff) on 4 vCPUs (AMD EPYC), summing to 3.0 min.", "r²SCAN single point with band energies (8 atoms, 72 k-points, bands at 16 k-points): 9 s on 4 vCPUs (Intel Xeon Platinum 8488C).", "r²SCAN+SOC single point with band energies (8 atoms, 72 k-points, with a search for the band edges over many further k-points): 5 s on 16 vCPUs (AMD EPYC 9R45).", "Together these used 14 vCPU-minutes."]}}